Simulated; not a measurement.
{"formula": "Ag2Au8Al3", "space_group": "Cmmm", "property": "relaxed structure and formation energy", "method": {"name": "r²SCAN", "program": "our DFT code", "known_error": "On alloys and other crystals with few anions or none in our tests, it missed measured formation enthalpies by 0.05 eV per atom and volumes by 1.5% on average. Its competing phases and elements may have used any of our builds. Put on one zero, their energies agreed within 0.13 meV per atom in nine of ten, but about one magnetic run in fifty ended in another state."}, "notes": ["A learned potential took the relaxation's first steps, and DFT finished it. No distortion of lower symmetry was looked for, except any that an order of spins or orbitals brings, so the crystal may be unstable against one.", "The values with spin–orbit coupling rest on a further run, with no atom moved. All the others leave it out. In our tests on six compounds, our DFT code and VASP differed by 0.01 eV per atom on average in the coupling's effect on the formation energy.", "The hull is built from a list of measured and predicted phases of these elements, in the same method. Most of those were relaxed by a learned potential and then loosely by DFT, which in a few left the potential's cell as it was.", "In our tests the cohesive energies of 22 transition metals missed by 0.4 eV per atom on average, and a compound carries its elements' errors in proportion.", "The states at the Fermi level are averaged over about 0.1 eV.", "A label such as Au1 counts that element's sites, in the structure's order.", "The formation energy is relative to fcc Ag, fcc Au and fcc Al.", "Our list of phases has no other structure of this formula, so none was compared."], "structure": {"cell": {"a": 7.785, "b": 14.813, "c": 4.206}, "sites": [["Ag", "4i", 0, 0.2426, 0], ["Au", "4j", 0, 0.1108, 0.5], ["Au", "4j", 0, 0.3692, 0.5], ["Au", "8p", 0.2359, 0.3905, 0], ["Al", "2a", 0, 0, 0], ["Al", "4h", 0.281, 0, 0.5]], "relaxed_in": "r²SCAN", "before_relaxation": {"source": "a calculated one from the Alexandria database", "space_group": "Cmmm", "cell": {"a": 7.948, "b": 14.775, "c": 4.274}, "sites": [["Ag", "4i", 0, 0.2412, 0], ["Au", "4j", 0, 0.1095, 0.5], ["Au", "4j", 0, 0.3679, 0.5], ["Au", "8p", 0.2338, 0.3921, 0], ["Al", "2a", 0, 0, 0], ["Al", "4h", 0.2825, 0, 0.5]]}}, "values": {"formation_energy_eV_per_atom": -0.162, "energy_above_hull_meV_per_atom": 87, "cohesive_energy_eV_per_atom": 3.54, "band_gap_eV": 0.0, "states_at_fermi_level_per_eV_per_atom": 0.3, "unenhanced_sommerfeld_coefficient_mJ_per_K2_per_mol_of_atoms": 0.71, "density_g_per_cm3": 12.82, "volume_Å3_per_atom": 18.65, "magnetic_order": "none", "formation_energy_with_spin_orbit_eV_per_atom": -0.174, "band_gap_with_spin_orbit_eV": 0.0, "states_at_fermi_level_with_spin_orbit_per_eV_per_atom": 0.3, "dimensions_of_bonding": 3, "is_polar": false, "nearest_neighbours_Å": {"Au–Al": 2.58, "Ag–Au": 2.82}, "neighbours": {"Ag": "8 Au at 2.82 to 2.87 Å [distorted cube]", "Au1": "4 Al (2 at 2.67 and 2 at 2.73 Å), 2 Ag at 2.87 Å and 4 Au at 2.94 Å", "Au2": "2 Al at 2.58 Å, 4 Au at 2.81 Å and 2 Ag at 2.82 Å", "Au3": "3 Al (1 at 2.62 and 2 at 2.66 Å), 5 Au (2 at 2.81, 2 at 2.94 and 1 at 3.24 Å) and 2 Ag at 2.85 and 2.86 Å", "Al1": "8 Au (4 at 2.62 and 4 at 2.67 Å) and 4 Al at 3.03 Å [distorted cuboctahedron]", "Al2": "8 Au (2 at 2.58, 4 at 2.66 and 2 at 2.73 Å) and 2 Al at 3.03 Å"}, "shortest_distances_of_other_pairs_Å": {"Ag–Al": 3.59, "Ag–Ag": 3.9}, "lowest_mixture_of_other_formulas": [{"formula": "Au7Al4", "space_group": "P2_1/m", "share_of_atoms": 0.462, "formation_energy_eV_per_atom": -0.349, "structure_is_from": "our own calculations"}, {"formula": "AgAu", "space_group": "P4/mmm", "share_of_atoms": 0.308, "formation_energy_eV_per_atom": -0.079, "structure_is_by_analogy": true}, {"formula": "Au8Al3", "space_group": "R-3c", "share_of_atoms": 0.231, "formation_energy_eV_per_atom": -0.274, "structure_is_from": "the Materials Project"}], "energy_above_that_mixture_meV_per_atom": 87}, "notes_on_the_results": {"notes": ["No lower state came from starting with parallel spins."]}, "run_times": {"relaxation_and_ground_state": ["The learned potential PET-MAD, first guess at the structure, which DFT may not use (13 atoms): 14 s on 4 vCPUs (Intel Xeon).", "Our DFT code, r²SCAN single point, 4 runs (13 atoms): from 16 s (144 k-points, light settings) to 28 s (144 k-points, spin-polarised, light settings) on 4 vCPUs (Intel Xeon), summing to 94 s.", "Our DFT code, r²SCAN single point (13 atoms, 360 k-points): 8 s on 16 vCPUs (AMD EPYC).", "Our DFT code, r²SCAN relaxation (13 atoms, 168 k-points, 5 steps): 22 s on 16 vCPUs (Intel Xeon).", "Our DFT code, r²SCAN single point with band energies (13 atoms, 180 k-points, bands at 160 k-points): 20 s on 16 vCPUs (Intel Xeon).", "Our DFT code, r²SCAN single point with density of states (13 atoms, 105 k-points, 840-point k-mesh for the density of states): 15 s on 16 vCPUs (Intel Xeon).", "Our DFT code, r²SCAN+SOC single point with density of states (13 atoms, 105 k-points, 840-point k-mesh for the density of states): 50 s on 16 vCPUs (Intel Xeon).", "Together these used 38 vCPU-minutes."]}}